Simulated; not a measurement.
{"formula": "Mn5Si3O12", "space_group": "Ia-3d", "property": "the elastic constants, and the bulk, shear and Young's moduli", "method": {"name": "small strains, starting from the crystal as relaxed in AM05", "program": "VASP 6.6.1", "run_in": "AM05", "as_run": ["VASP strained the relaxed crystal, in AM05."], "in_general": "The cell is strained slightly along each independent direction, its atoms are relaxed, and the elastic constants are read from the stresses, in the ground state's own method and magnetic order. The moduli are Hill's means for a dense polycrystal at 0 K. They say how a perfect crystal gives at first, and nothing of when it yields or breaks. Our DFT code, VASP or ABINIT gives the forces and stresses, and our own scripts fit the constants to them. Outside our DFT code they also relax the atoms, and they correct VASP's stress for its cutoff.", "caveats": ["The ground state's runs didn't search the filling of the open d or f shell, so a state of lower energy, perhaps with a gap, may have been missed."]}, "notes": ["VASP strained the relaxed crystal, in AM05."], "structure": {"cell": {"a": 11.777}, "sites": [["Mn", "16a", 0, 0, 0], ["Mn", "24c", 0.125, 0, 0.25], ["Si", "24d", 0.375, 0, 0.25], ["O", "96h", 0.0347, 0.053, 0.6565]], "relaxed_in": "AM05", "starting_structure": "a measured one from the Crystallography Open Database"}, "values": {"bulk_modulus_in_GPa": null, "shear_modulus_in_GPa": null, "Young's_modulus_in_GPa": null}, "notes_on_the_results": {"notes": ["Stiffness: no result. A strained cell's calculation didn't finish."]}, "run_times": {"this_calculation": ["VASP, AM05 single point, 10 runs (80 atoms, spin-polarised): from 13 min (3×3×3 k-mesh, light settings) to 80 min (60 k-points) on 32 vCPUs, summing to 5.5 h.", "The learned potential PET-OMat, finite-difference Hessian to precondition DFT's relaxation, 2 runs (80 atoms): 62 to 74 s each on 4 vCPUs.", "VASP, AM05 relaxation (80 atoms, 3×3×3 k-mesh, spin-polarised, 5 steps): 2.5 h on 32 vCPUs (Intel Xeon).", "VASP, AM05 relaxation in a fixed cell for the elastic constants, unfinished (80 atoms, 5×5×5 k-mesh, spin-polarised): 5.0 h on 32 vCPUs (Intel Xeon).", "Together these used 416 vCPU-hours."]}}